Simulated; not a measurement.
{"formula": "NaBF4", "space_group": "Cmcm", "property": "relaxed structure and ground state", "method": {"name": "optB88-vdW", "program": "VASP 6.6.1", "in_general": "The crystal is relaxed with density functional theory in VASP, a plane-wave PAW code, using optB88-vdW, a nonlocal van der Waals functional, with spin. DFT starts from a learned potential's guess (PET-MAD or PET-OMat) where that lies near the starting structure, and from the starting structure too where the guess goes far. A few collinear magnetic orders are tried wherever a moment survives, and the relaxation keeps the starting symmetry unless such an order lowers it. All this is at 0 K, for perfectly ordered crystals, without zero-point energy, spin–orbit coupling or a Hubbard U. VASP gives the energies, forces and stresses, and our own optimiser moves the atoms and the cell, with the stress corrected for the finite cutoff."}, "structure": {"cell": {"a": 6.788, "b": 6.14, "c": 6.794}, "sites": [["Na", "4c", 0, 0.1484, 0.25], ["B", "4c", 0, 0.6506, 0.25], ["F", "8f", 0, 0.2139, 0.5816], ["F", "8g", 0.169, 0.5165, 0.25]], "relaxed_in": "optB88-vdW", "starting_structure": "a measured one from the Crystallography Open Database", "before_relaxation": {"space_group": "Cmcm", "cell": {"a": 6.837, "b": 6.262, "c": 6.792}, "sites": [["Na", "4c", 0, 0.1552, 0.25], ["B", "4c", 0, 0.6608, 0.25], ["F", "8f", 0, 0.208, 0.5846], ["F", "8g", 0.1644, 0.5312, 0.25]]}}, "values": {"volume_Å3_per_atom": 11.8, "density_g_per_cm3": 2.58, "formation_energy_eV_per_atom": -3.104, "band_gap_eV": 8.12, "least_direct_gap_eV": 8.39, "magnetic_order": "none"}, "measured": ["Measured at an unlisted temperature: a = 6.837 Å, b = 6.262 Å and c = 6.792 Å (Brunton, Acta Crystallographica B, 1968; COD 9007507). The relaxed volume is 2.6% smaller. In the measured cell, the relaxed fractional coordinates put every atom within 0.10 Å of its measured place."], "notes_on_the_results": {"notes": ["Relaxed NaBF₄: space group Cmcm, 12 atoms in the primitive cell, 11.80 Å³ per atom, 2.58 g/cm³", "Neighbours: Na has 8 F at 2.29 to 2.53 Å. B has 4 F at 1.41 Å. F1 has 1 B at 1.41 Å and 2 Na at 2.29 and 2.50 Å. F2 has 1 B at 1.41 Å and 2 Na at 2.39 and 2.53 Å. The shortest Na–Na distance is 3.86 Å.", "Formation energy: −3.104 eV per atom, from bcc Na (space group Im-3m), α-rhombohedral B (space group R-3m) and F₂ molecules.", "Magnetism: no moments survive from a start with parallel spins.", "Band gap (optB88-vdW): 8.12 eV, indirect, from the zone-boundary point k = (1, 0, 0) to Γ. The least direct gap is 8.39 eV, at Γ. Here k is in the reciprocal axes of the conventional cell."]}, "run_times": {"this_calculation": ["VASP, optB88-vdW single point, 2 runs (12 atoms): 57 s (32 k-points, spin-polarised, light settings) and 62 s (144 k-points) on 16 vCPUs (AMD EPYC).", "The learned potential PET-OMat, finite-difference Hessian to precondition DFT's relaxation (12 atoms): 13 s on 4 vCPUs (AMD EPYC).", "VASP, optB88-vdW relaxation (12 atoms, 32 k-points, 3 steps): 1.7 min on 16 vCPUs (AMD EPYC).", "VASP, optB88-vdW single point with band energies (12 atoms, 72 k-points, bands at 116 k-points): 95 s on 16 vCPUs (AMD EPYC).", "Together these used 85 vCPU-minutes."]}}